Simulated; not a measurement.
{"formula": "C14H10ClN3O4", "space_group": "P-1", "property": "orbital make-up of the electronic states", "method": {"name": "r²SCAN+rVV10, with Löwdin's projections of the states", "program": "our DFT code", "known_error": "In our tests on 61 crystals, our DFT code and VASP agreed within 0.05 eV on a centre and 1 point on a share nine times in ten, but another choice of orbitals often changes a share by 10 to 60% of itself, and typically moves a centre by 0.1 eV, or by 0.3 for an early metal's d and 0.7 for a metal's p."}, "notes": ["Our DFT code projects the states on free atoms' orbitals, made orthogonal by Löwdin's method, and our own script averages over energy, so counts and shares are approximate.", "A shell's centre is the mean energy of the middle 80% of its filled states, over all its element's atoms, and its marks are the means around their 10% and 90% points. Its count includes its share of the bonds, so a formally empty shell has one too.", "Energies are from the valence-band top, and states are counted down to −12 eV. A shell may have gaps between its marks, so its centre is a mean and needn't be a level. Weight in a distant band can pull a mark far out, and the centre too.", "The shares of the highest filled and the lowest empty state are means over any states that are degenerate with them. Those within 0.3 eV can differ, since a flatter band nearby can outweigh that state.", "The rest of the states lies in shells that aren't named, such as most elements' outer s, or in no orbital, as between the atoms."], "caution": "Some of these results are doubtful; see the notes after them.", "structure": {"cell": {"a": 7.058, "b": 8.017, "c": 11.879, "alpha": 90, "beta": 105.76, "gamma": 102.38}, "sites": [["C", "2i", 0.0074, 0.2516, 0.0061], ["C", "2i", 0.0034, 0.3558, 0.1956], ["C", "2i", 0.0973, 0.2812, 0.1267], ["C", "2i", 0.1455, 0.8458, 0.5661], ["C", "2i", 0.1788, 0.5992, 0.8552], ["C", "2i", 0.1747, 0.6998, 0.044], ["C", "2i", 0.1948, 0.0227, 0.7462], ["C", "2i", 0.214, 0.7591, 0.4901], ["C", "2i", 0.2562, 0.1134, 0.9556], ["C", "2i", 0.2677, 0.6258, 0.9753], ["C", "2i", 0.2808, 0.9369, 0.6667], ["C", "2i", 0.4198, 0.7664, 0.5164], ["C", "2i", 0.4417, 0.1416, 0.3858], ["C", "2i", 0.4874, 0.9446, 0.6894], ["H", "2i", -0.014, 0.8418, 0.5482], ["H", "2i", 0.0146, 0.1661, 0.8414], ["H", "2i", 0.0745, 0.3807, 0.2888], ["H", "2i", 0.1105, 0.6878, 0.4123], ["H", "2i", 0.2411, 0.2499, 0.166], ["H", "2i", 0.2417, 0.7162, 0.1381], ["H", "2i", 0.2817, 0.1335, 0.3702], ["H", "2i", 0.4076, 0.5876, 0.0157], ["H", "2i", 0.4287, 0.9923, 0.8892], ["H", "2i", 0.4052, -0.018, 0.2349], ["O", "2i", 0.032, 0.064, 0.7092], ["O", "2i", 0.3343, 0.349, 0.5275], ["O", "2i", 0.3651, 0.1093, 0.0554], ["O", "2i", 0.3863, 0.6371, 0.3364], ["N", "2i", 0.0894, 0.1784, 0.9287], ["N", "2i", 0.3064, 0.0476, 0.8612], ["N", "2i", 0.4955, 0.6784, 0.4362], ["Cl", "2i", 0.2957, 0.5067, 0.7684]], "relaxed_in": "r²SCAN+rVV10", "starting_structure": "a measured one from the Crystallography Open Database"}, "values": {"filled_shells": {"C 2p": {"electrons_per_atom": 2.6, "centre_eV": -5.39, "lower_mark_eV": -10.1, "upper_mark_eV": -1.5}, "H 1s": {"electrons_per_atom": 0.6, "centre_eV": -6.64, "lower_mark_eV": -10.5, "upper_mark_eV": -3.7}, "O 2p": {"electrons_per_atom": 4.5, "centre_eV": -4.01, "lower_mark_eV": -8.7, "upper_mark_eV": -1.7}, "N 2p": {"electrons_per_atom": 3.1, "centre_eV": -6.85, "lower_mark_eV": -10.8, "upper_mark_eV": -1.8}, "Cl 3p": {"electrons_per_atom": 5.1, "centre_eV": -3.23, "lower_mark_eV": -6.6, "upper_mark_eV": -1.6}}, "shares_within_0.3_eV_of_the_valence_band_top_percent": {"C 2p": 63, "Cl 3p": 17, "N 2p": 14, "O 2p": 4, "the rest": 1}, "shares_within_0.3_eV_of_the_conduction_band_bottom_percent": {"O 2p": 41, "C 2p": 33, "N 2p": 24, "the rest": 3}, "shares_of_the_highest_filled_state_percent": {"C 2p": 64, "Cl 3p": 18, "N 2p": 14, "O 2p": 4, "the rest": 1}, "shares_of_the_lowest_empty_state_percent": {"O 2p": 38, "C 2p": 36, "N 2p": 23, "the rest": 2}}, "ground_state": {"method": "r²SCAN+rVV10", "program": "our DFT code", "energy_above_hull_meV_per_atom": 328, "magnetic_order": "none"}, "notes_on_the_results": {"notes": ["What a shell has below the lowest energy that is counted, as in the 2s bands of N, O and F, is left out, so its count can be short. That limit may run through a band here, so the marks and centres of C 2p, H 1s and N 2p may depend on it.", "The remaining notes are on the crystal's structure and ground state.", "Its volume ends 7% smaller than in the measured structure from which it began. The calculation leaves out thermal and zero-point expansion.", "In our tests on crystals of molecules, so narrow a gap in r²SCAN+rVV10 was typically 25 to 40% narrower than HSE06's, which may itself be too narrow."]}, "run_times": {"this_property": ["Our DFT code, r²SCAN+rVV10 single point with density of states (64 atoms, 48 k-points, 315-point k-mesh for the density of states): 2.1 min on 16 vCPUs (AMD EPYC)."]}}